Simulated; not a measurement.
{"formula": "Cr3Ti(PO4)6", "space_group": "P1", "property": "band gap and magnetic moments under pressure", "method": {"name": "r²SCAN+U (U = 1 eV on Cr and 1.4 eV on Ti), from cells of slightly less and more volume with the shape and atoms relaxed, at 0 K", "program": "dft", "known_error": "In our tests of r²SCAN on nine mostly stiff crystals without moments, the gap's dE/d ln V was on average 1.0 eV from the measured one and its dE/dP 7 meV per GPa, though a soft crystal's error per GPa can be many times that, and those tests say nothing of a magnet's slopes."}, "notes": ["The remaining notes are on the crystal's structure and ground state.", "r²SCAN+U can choose the wrong magnetic order, or give one to a crystal that really has none.", "With a U, an order of the d orbitals can distort a crystal far more than it really does."], "caution": "The crystal's structure or ground state is in some doubt; see the notes after the results.", "structure": {"cell": {"a": 8.248, "b": 8.262, "c": 8.586, "alpha": 118.35, "beta": 90.34, "gamma": 119.78}, "sites": [["Cr", "1a", 0, 0, 0], ["Cr", "1a", 0.2189, 0.4371, 0.6523], ["Cr", "1a", 0.7203, 0.4444, 0.1627], ["Ti", "1a", 0.5037, 0.0067, 0.5069], ["P", "1a", 0.102, 0.9402, 0.3344], ["P", "1a", 0.3265, 0.9405, 0.8319], ["P", "1a", 0.3935, 0.4976, 0.3352], ["P", "1a", 0.6131, 0.5067, 0.8287], ["P", "1a", 0.8381, 0.23, 0.3302], ["P", "1a", 0.8933, 0.2244, 0.8343], ["O", "1a", 0.0385, 0.4017, 0.485], ["O", "1a", 0.0409, 0.915, 0.1496], ["O", "1a", 0.0477, 0.3945, 0.8], ["O", "1a", 0.09, 0.1197, 0.4946], ["O", "1a", 0.1222, 0.8875, 0.8503], ["O", "1a", 0.237, 0.2822, 0.1553], ["O", "1a", 0.3057, 0.9837, 0.3603], ["O", "1a", 0.3357, 0.7475, 0.8009], ["O", "1a", 0.341, 0.9656, 0.6676], ["O", "1a", 0.386, 0.689, 0.3616], ["O", "1a", 0.3905, 0.4782, 0.5021], ["O", "1a", 0.4035, 0.4524, 0.7947], ["O", "1a", 0.4874, 0.1525, 0.0139], ["O", "1a", 0.5949, 0.5449, 0.3063], ["O", "1a", 0.623, 0.3257, 0.6685], ["O", "1a", 0.6684, 0.5301, 0.012], ["O", "1a", 0.6847, 0.0653, 0.3712], ["O", "1a", 0.7, 0.0454, 0.6759], ["O", "1a", 0.7597, 0.728, 0.8492], ["O", "1a", 0.7683, 0.3635, 0.3157], ["O", "1a", 0.8586, 0.0972, 0.1433], ["O", "1a", 0.8601, 0.3527, 0.0167], ["O", "1a", 0.9561, 0.7203, 0.3166], ["O", "1a", 0.9704, 0.0995, 0.8607]], "relaxed_in": "r²SCAN+U (U = 1 eV on Cr and 1.4 eV on Ti)", "starting_structure": "a calculated one from the Alexandria database"}, "values": {"gap_slope_with_pressure_meV_per_GPa": 24.9, "gap_slope_with_log_volume_eV": -1.48, "least_direct_gap_slope_with_log_volume_eV": -1.98, "log_moment_slope_with_log_volume": 0.96, "hydrostatic_bulk_modulus_GPa": 59.4}, "ground_state": {"method": "r²SCAN+U", "program": "dft", "energy_above_hull_meV_per_atom": 75, "band_gap_eV": 0.19, "magnetic_order": "ferromagnetic"}, "notes_on_the_results": {"notes": ["With 1% less and more volume (steps of 0.01 in ln V), and the shape and atoms relaxed, in the same magnetic order, the pressure changes by +0.61 and −0.58 GPa, which is a bulk modulus of 59.4 GPa. Each 1% of volume changes a by 0.31%, b by 0.32% and c by 0.37%, and the angles too.", "The r²SCAN+U gap changes by +14 meV when squeezed and by −16 meV when stretched, so dE/d ln V is −1.48 eV and dE/dP is 24.9 meV per GPa.", "The least direct gap changes by +20 meV when squeezed and by −20 meV when stretched, so its dE/d ln V is −1.98 eV and its dE/dP is 33.2 meV per GPa.", "The integral of the spin density's size, which is 0.21 μB per atom, changes by −0.91% when squeezed and by +1.02% when stretched, so d ln m/d ln V is 0.96. The net moment doesn't change.", "The remaining notes are on the crystal's structure and ground state.", "The crystal's relaxation moved far from the starting structure.", "The crystal's relaxation began in space group R3 with 34 atoms in the primitive cell, and didn't keep that symmetry.", "In our tests on oxides of tetravalent or pentavalent Cr, so narrow a gap in r²SCAN with a U was typically a quarter of HSE06's. So it may be several times too narrow, though the only one that we could set against measurement was too wide."]}, "run_times": {"this_property": ["r²SCAN+U relaxation in a fixed cell, 11 runs (34 atoms, 5×5×5 k-mesh, spin-polarised): from 2.0 min (1 step) to 10 min (9 steps) on 16 vCPUs (AMD EPYC), summing to 76 min.", "r²SCAN+U single point with band energies, 3 runs (34 atoms, 5×5×5 k-mesh, bands at 234 k-points, spin-polarised): 2.5 to 3.1 min each on 16 vCPUs (AMD EPYC), summing to 8.5 min.", "Together these used 22 vCPU-hours."]}}